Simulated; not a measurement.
{"formula": "Ca5LaPt6", "space_group": "Cmmm", "property": "orbital make-up of the electronic states", "method": {"name": "r²SCAN, with Löwdin's projections of the states", "program": "our DFT code", "known_error": "In our tests on 61 crystals, our DFT code and VASP agreed within 0.05 eV on a centre and 1 point on a share nine times in ten, but another choice of orbitals often changes a share by 10 to 60% of itself, and typically moves a centre by 0.1 eV, or by 0.3 for an early metal's d and 0.7 for a metal's p."}, "notes": ["Our DFT code projects the states on free atoms' orbitals, made orthogonal by Löwdin's method, and our own script averages over energy, so counts and shares are approximate.", "A shell's centre is the mean energy of the middle 80% of its filled states, over all its element's atoms, and its marks are the means around their 10% and 90% points. Its count includes its share of the bonds, so a formally empty shell has one too.", "Energies are from the Fermi level, and states are counted down to −12 eV, or −17 for La 5d. A shell may have gaps between its marks, so its centre is a mean and needn't be a level. Weight in a distant band can pull a mark far out, and the centre too.", "Densities of states are of both spins, and are converged to about 5%, except beside narrow peaks and in dips. Those at the Fermi level are averaged over about 0.1 eV, so beside a steep edge they take in its tail.", "The rest of the states lies in shells that aren't named, such as most elements' outer s, or in no orbital, as between the atoms. Most metals' empty p shells aren't projected on, so their neighbours' counts and shares take in part of that weight.", "The empty d shell of Ca is projected on for the shares, and not for the counts.", "The d shells of Ca and La are wide enough to take in part of the neighbours' states, so their weight in the filled states and at the Fermi level can be too high.", "The f shell of La is empty in the free atom, so its count is mixed in from other states, and its weight in the filled states and at the Fermi level depends much on the projection.", "These states are calculated without spin–orbit coupling, which would split Pt 5d."], "structure": {"cell": {"a": 4.961, "b": 14.847, "c": 7.005}, "sites": [["Ca", "2a", 0, 0, 0], ["Ca", "4i", 0, 0.333, 0], ["Ca", "4j", 0, 0.3288, 0.5], ["La", "2d", 0, 0, 0.5], ["Pt", "4l", 0, 0.5, 0.2509], ["Pt", "8n", 0, 0.1651, 0.2476]], "relaxed_in": "r²SCAN", "starting_structure": "a calculated one from the Alexandria database"}, "values": {"filled_shells": {"La 5d": {"electrons_per_atom": 2.3, "centre_eV": -3.23, "lower_mark_eV": -4.4, "upper_mark_eV": -1.0}, "La 4f": {"electrons_per_atom": 0.2, "centre_eV": -2.52, "lower_mark_eV": -3.5, "upper_mark_eV": -1.0}, "Pt 5d": {"electrons_per_atom": 9.4, "centre_eV": -2.79, "lower_mark_eV": -3.7, "upper_mark_eV": -1.8}}, "states_at_the_fermi_level_per_eV_per_atom": 0.21, "mean_states_per_eV_per_atom_in_ranges_from_the_fermi_level": {"−1.5 to 0 eV": 0.37, "−0.3 to 0 eV": 0.16, "0 to 0.3 eV": 0.31, "0 to 1.5 eV": 0.45}, "shares_at_the_fermi_level_percent": {"Ca 3d": 29, "Pt 5d": 18, "La 5d": 14, "La 4f": 1, "the rest": 37}, "states_at_the_fermi_level_per_eV_per_atom_of_its_element": {"Ca 3d": 0.14, "La 5d": 0.36, "La 4f": 0.024, "Pt 5d": 0.075}}, "ground_state": {"method": "r²SCAN", "program": "our DFT code", "energy_above_hull_meV_per_atom": 35, "magnetic_order": "none"}, "notes_on_the_results": {"notes": ["Within 1.5 eV of the Fermi level the density of states, per eV and atom and averaged over about 0.1 eV, is highest (0.64) at −0.90 eV. Within 1.5 eV of the Fermi level it is lowest (0.12) at −0.35 eV."]}, "run_times": {"this_property": ["Our DFT code, r²SCAN single point with density of states, 2 runs (12 atoms, 320 k-points, 1,960-point k-mesh for the density of states): 51 to 52 s each on 16 vCPUs (AMD EPYC).", "Of these, the runs added for the analysis of the shells (methods run: r²SCAN) used 14 vCPU-minutes.", "Of these, the runs added for the analysis of the Fermi level (methods run: r²SCAN) used 14 vCPU-minutes.", "A calculation may also rest on runs that weren't added for it."]}}